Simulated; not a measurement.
{"formula": "TaNb2Rh5", "space_group": "Pbam", "property": "relaxed structure and formation energy", "method": {"name": "r²SCAN", "program": "dft", "known_error": "On alloys and other crystals with few anions or none in our tests, it missed measured formation enthalpies by 0.05 eV per atom and volumes by 1.5% on average. Its competing phases and elements may have used any of our builds. Put on one zero, their energies agreed within 0.13 meV per atom in nine of ten, but about one magnetic run in fifty ended in another state."}, "notes": ["A learned potential took the relaxation's first steps, and DFT finished it. No distortion of lower symmetry was looked for, except any that an order of spins or orbitals brings, so the crystal may be unstable against one.", "The values with spin–orbit coupling rest on a further run, with no atom moved. All the others leave it out.", "The hull is built from a list of measured and predicted phases of these elements, in the same method. Most of those were relaxed by a learned potential and then loosely by DFT, which in a few left the potential's cell as it was.", "In our tests the cohesive energies of 22 transition metals missed by 0.4 eV per atom on average, and a compound carries its elements' errors in proportion.", "The states at the Fermi level are averaged over about 0.1 eV.", "A label such as Rh1 counts that element's sites, in the structure's order.", "The formation energy is relative to bcc Ta, bcc Nb and fcc Rh.", "Our list of phases has no other structure of this formula, so none was compared."], "values": {"formation_energy_eV_per_atom": -0.506, "energy_above_hull_meV_per_atom": 46, "cohesive_energy_eV_per_atom": 6.51, "band_gap_eV": 0.0, "states_at_fermi_level_per_eV_per_atom": 0.82, "unenhanced_sommerfeld_coefficient_mJ_per_K2_per_mol_of_atoms": 1.92, "density_g_per_cm3": 12.01, "volume_Å3_per_atom": 15.24, "magnetic_order": "none", "formation_energy_with_spin_orbit_eV_per_atom": -0.509, "band_gap_with_spin_orbit_eV": 0.0, "states_at_fermi_level_with_spin_orbit_per_eV_per_atom": 0.81, "dimensions_of_bonding": 3, "is_polar": false, "nearest_neighbours_Å": {"Nb–Rh": 2.66, "Ta–Rh": 2.66}, "neighbours": {"Ta": "8 Rh (4 at 2.66, 2 at 2.73 and 2 at 2.78 Å) and 4 Nb at 3.04 Å [cuboctahedron]", "Nb": "10 Rh at 2.66 to 2.93 Å and 2 Ta at 3.04 Å [cuboctahedron]", "Rh1": "4 Nb at 2.75 Å, 2 Ta at 2.78 Å and 6 Rh at 2.82 Å [cuboctahedron]", "Rh2": "4 Nb (2 at 2.67 and 2 at 2.74 Å), 1 Ta at 2.73 Å and 7 Rh at 2.78 to 2.85 Å [cuboctahedron]", "Rh3": "2 Ta at 2.66 Å, 4 Nb at 2.66 to 2.93 Å and 6 Rh (2 at 2.82, 2 at 2.83 and 2 at 2.85 Å) [cuboctahedron]"}, "shortest_distances_of_other_pairs_Å": {"Nb–Nb": 3.68, "Ta–Ta": 3.96}, "lowest_mixture_of_other_formulas": [{"formula": "NbRh3", "space_group": "P6_3/mmc", "share_of_atoms": 0.4, "formation_energy_eV_per_atom": -0.582, "structure_is_from": "the Materials Project"}, {"formula": "TaRh2", "space_group": "I4_1/amd", "share_of_atoms": 0.375, "formation_energy_eV_per_atom": -0.633, "structure_is_from": "our own calculations"}, {"formula": "Nb2Rh", "space_group": "P4_2/mnm", "share_of_atoms": 0.225, "formation_energy_eV_per_atom": -0.365, "structure_is_from": "Alexandria"}], "energy_above_that_mixture_meV_per_atom": 46}, "structure": {"cell": {"a": 5.561, "b": 11.068, "c": 3.961}, "sites": [["Ta", "2a", 0, 0, 0], ["Nb", "4h", 0.1952, 0.3588, 0.5], ["Rh", "2c", 0, 0.5, 0], ["Rh", "4g", 0.0348, 0.7538, 0], ["Rh", "4h", 0.2201, 0.1154, 0.5]], "relaxed_in": "r²SCAN", "before_relaxation": {"source": "a calculated one from the Alexandria database", "space_group": "Pbam", "cell": {"a": 5.598, "b": 11.154, "c": 3.996}, "sites": [["Ta", "2a", 0, 0, 0], ["Nb", "4h", 0.2039, 0.361, 0.5], ["Rh", "2c", 0, 0.5, 0], ["Rh", "4g", 0.0302, 0.7533, 0], ["Rh", "4h", 0.2244, 0.1167, 0.5]]}}, "notes_on_the_results": {"notes": ["No lower state came from starting with parallel or opposed spins."]}, "run_times": {"relaxation_and_ground_state": ["The learned potential PET-MAD, first guess at the structure, which DFT may not use (16 atoms): 17 s on 4 vCPUs (Intel Xeon).", "r²SCAN single point, 5 runs (16 atoms): from 28 s (160 k-points, light settings) to 46 s (32 k-points, spin-polarised) on 4 vCPUs (Intel Xeon), summing to 2.8 min.", "r²SCAN single point, 9 runs: from 13 s (16 atoms, 140 k-points, spin-polarised, light settings) to 71 s (32 atoms, 84 k-points, spin-polarised, light settings) on 16 vCPUs (Intel Xeon), summing to 5.0 min.", "r²SCAN relaxation (16 atoms, 180 k-points, 7 steps): 26 s on 16 vCPUs (Intel Xeon).", "r²SCAN single point with band energies (16 atoms, 180 k-points, bands at 179 k-points): 24 s on 16 vCPUs (Intel Xeon).", "r²SCAN single point with density of states (16 atoms, 108 k-points, 864-point k-mesh for the density of states): 26 s on 16 vCPUs (Intel Xeon).", "r²SCAN+SOC single point with density of states (16 atoms, 108 k-points, 864-point k-mesh for the density of states): 86 s on 16 vCPUs (Intel Xeon).", "Together these used 2.2 vCPU-hours."]}}